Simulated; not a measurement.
{"formula": "HgS", "space_group": "P3_221", "property": "Seebeck coefficient against doping and temperature", "of": {"carriers": "holes"}, "method": {"name": "Boltzmann equation at a constant relaxation time, on HSE06's bands with spin–orbit coupling, as our own script fitted them to its levels and r²SCAN's", "program": "The DFT code and BoltzTraP2 26.3.1", "known_error": "In our only tests with gaps over 1 eV in r²SCAN, on three oxides and TiCoSb, whose gaps reach 2.2 eV, it fell short of all 14 measured coefficients, typically by a third. Our checks add no k-points between the lines that a note describes, so a value can occasionally be off by several times what they show, above all where many bands cross near an edge, as in a supercell."}, "notes": ["Each mass is that of one parabolic band with as many holes and the same conductivity or Seebeck coefficient.", "The values without an axis are for grains of all orientations side by side.", "While one sign of carrier conducts, the coefficient depends on how the relaxation time changes with energy, and not on its length. The second set of values has scattering in proportion to the density of states, which in doped crystals missed measurements by more, nearly always falling short, and sometimes had the wrong sign.", "The highest power factor is sought among the dopings of 10¹⁷ to 10²¹ per cm³ that give the coefficient the carriers' own sign, and leave the Fermi level within 0.5 eV of the gap.", "Doping only moves the Fermi level in the static crystal's bands, which is crude at 10²¹ per cm³. Phonon drag and polarons are left out, and whether the crystal can be so doped or so heated isn't calculated.", "The remaining notes are on the crystal's structure and ground state.", "The gap in r²SCAN+rVV10 is typically 20 to 30% too narrow, by our tests."], "values": {"net_doping_per_cm3": [1e+18, 1e+19, 1e+20, 1e+21], "seebeck_coefficient_microvolt_per_K": {"300 K": [623, 425, 236, 80], "600 K": [712, 514, 317, 131], "900 K": [755, 556, 359, 166]}, "seebeck_coefficient_with_scattering_by_density_of_states_microvolt_per_K": {"300 K": [569, 372, 186, 65], "600 K": [670, 472, 278, 108], "900 K": [718, 520, 323, 136]}, "seebeck_coefficient_by_axis_microvolt_per_K": {"a": {"300 K": [626, 428, 239, 83], "600 K": [715, 517, 320, 133], "900 K": [757, 559, 361, 168]}, "c": {"300 K": [612, 415, 223, 65], "600 K": [696, 498, 302, 122], "900 K": [743, 545, 347, 159]}}, "conductivity_over_relaxation_time_1e18_per_ohm_m_s": {"300 K": [0.018, 0.18, 1.8, 17], "600 K": [0.017, 0.17, 1.7, 16], "900 K": [0.016, 0.16, 1.6, 15]}, "conductivity_over_relaxation_time_by_axis_1e18_per_ohm_m_s": {"a": {"300 K": [0.022, 0.22, 2.1, 21], "600 K": [0.021, 0.21, 2.1, 21], "900 K": [0.02, 0.2, 2.0, 19]}, "c": {"300 K": [0.011, 0.11, 1.1, 8.4], "600 K": [0.0093, 0.093, 0.91, 7.9], "900 K": [0.0082, 0.082, 0.81, 7.4]}}, "fermi_level_below_the_valence_band_top_eV": {"300 K": [-0.12, -0.06, 0.0, 0.12], "600 K": [-0.3, -0.18, -0.06, 0.11], "900 K": [-0.5, -0.32, -0.14, 0.08]}, "conductivity_mass_in_electron_masses": {"300 K": [1.6, 1.6, 1.6, 1.7], "600 K": [1.7, 1.7, 1.7, 1.7], "900 K": [1.7, 1.7, 1.8, 1.8]}, "seebeck_mass_in_electron_masses": {"300 K": [2.7, 2.7, 2.8, 2.8], "600 K": [2.7, 2.7, 2.7, 2.5], "900 K": [2.5, 2.5, 2.5, 2.4]}, "highest_power_factor_over_relaxation_time_1e10_W_per_m_K2_s": {"300 K": 13, "600 K": 29, "900 K": 43}, "doping_at_that_power_factor_per_cm3": {"300 K": 4e+20, "600 K": 7e+20, "900 K": 1e+21}, "seebeck_coefficient_at_that_power_factor_microvolt_per_K": {"300 K": 135, "600 K": 158, "900 K": 169}, "gap_of_these_bands_eV": 2.19}, "structure": {"cell": {"a": 4.161, "c": 9.533}, "sites": [["Hg", "3a", 0.277, 0, "2/3"], ["S", "3b", 0.5075, 0, "1/6"]], "relaxed_in": "r²SCAN+rVV10", "starting_structure": "a measured one from the Crystallography Open Database"}, "ground_state": {"method": "r²SCAN+rVV10", "program": "dft", "energy_above_hull_meV_per_atom": 0, "magnetic_order": "none"}, "notes_on_the_results": {"notes": ["The bands are r²SCAN's, corrected by a fit to HSE06's own levels at 48 k-points. Near the edges the fit misses a point that is left out of it by about 3 meV, on average.", "The bands have a gap of 2.19 eV, against a gap of 1.64 eV in r²SCAN with spin–orbit coupling.", "Within 0.3 eV of their top, the valence bands have maxima at a point near k = (0.09, 0, 0.38) (one valley, with one spin), at a point near k = (0, 0, 0.29) (2 valleys, with one spin, 0.04 eV lower), at a point near k = (0.11, 0, 0.31) (6 valleys, with one spin, 0.04 eV lower), at A (one valley, 0.07 eV lower) and further off at other points. Here k is in the reciprocal axes of the conventional cell. Valleys with a barrier of under 15 meV between them count as one. Where the coupling parts the spins, a valley that is named for a point may lie beside it. Where two bands cross, the interpolation can make the crossing look like a valley.", "The sums count the calculated bands' states within 1.2 eV of the band edges, with BoltzTraP2's limit on the Fermi function's argument (fd._FD_XMAX) set to 60. For the second set, our script finds the mean squared velocity at each energy in bins of 0.005 meV, on up to eight randomly shifted k-meshes.", "BoltzTraP2 interpolated the bands from 318 k-points that symmetry leaves distinct, and misses further points near the edges by about 1 meV. The crystal's lattice planes lie up to 9.5 Å apart, so each k-point near a band edge was put on a line of 16 across the zone, at right angles to those planes. As a check, the sums were repeated with lines of half as many, and with a Fourier series that is smoother from one line to the next, each time with other random shifts. That changes the given tables of Seebeck coefficients and conductivities by 2% or less, with a coefficient's size taken as at least 86 μV/K and at most 500."]}, "run_times": {"this_property": ["r²SCAN single point, 2 runs (6 atoms): 4 s (72 k-points) and 8 s (300 k-points) on 4 vCPUs (Intel Xeon).", "r²SCAN single point with band energies, 3 runs (6 atoms, 72 k-points): from 7 s (bands at 12 k-points) to 16 s (bands at 69 k-points) on 4 vCPUs (Intel Xeon), summing to 32 s.", "r²SCAN+SOC single point with band energies, 4 runs (6 atoms, 72 k-points): from 16 s (bands at 40 k-points) to 24 s (bands at 106 k-points) on 16 vCPUs, summing to 82 s.", "r²SCAN+SOC single point with band energies, 2 runs (6 atoms, 72 k-points): 48 s (bands at 18 k-points) and 52 s (bands at 7 k-points) on 4 vCPUs (Intel Xeon).", "Gaussian-process model of a hybrid's correction to the bands, 3 runs: 1 to 2 s each on 4 vCPUs (AMD EPYC), summing to 5 s.", "HSE06+SOC single point with band energies, 2 runs (6 atoms, 36 k-points, light settings): 2.5 min (bands at 18 k-points) and 5.0 min (bands at 23 k-points) on 16 vCPUs.", "BoltzTraP2, band interpolation and Boltzmann transport, 3 runs (6 atoms, 12 bands): from 31 s to 38 s (both of those: 318 irreducible k-points) on 4 vCPUs (AMD EPYC), summing to 1.7 min.", "BoltzTraP2, band interpolation and search for valleys (6 atoms, 12 bands, 112 irreducible k-points): 4 s on 4 vCPUs (AMD EPYC).", "Together these used 2.6 vCPU-hours."]}}